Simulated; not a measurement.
{"formula": "CaGeN2", "space_group": "I-42d", "property": "point defect", "of": {"defect": "N vacancy"}, "method": {"name": "HSE06 supercell at one k-point, with the atoms held where r²SCAN left them after a search in PBEsol, and corrected for its size", "program": "VASP 6.6.1, with our DFT code for the band gap and the permittivities, and pydefect 0.10.1 for the correction", "known_error": "Seven anion vacancies' levels were 0.5 eV from measured ones on average."}, "notes": ["Charges from +3 to −3 were calculated, in a supercell of 64 atoms whose images lie 10.5 Å apart. There, at one mean-value k-point, away from Γ, VASP relaxed 19 defect structures with PBEsol, and then, with r²SCAN, the best at each charge that the defect held. A relaxation stops, often at its first step in the second functional, once it is predicted to gain under 4 meV more in the first or 8 meV in the second, and that gain is counted. One that runs out of steps may have up to 50 meV left. The size correction (after Kumagai and Oba) uses a static permittivity of 12 to 21 by axis.", "VASP then ran HSE06 on six of the defect's structures and on the perfect cell, with the atoms held. Those are the states that were stable in r²SCAN or might become so, and the hybrid hasn't tested any other charge. The valence-band top is the perfect cell's highest level, moved by r²SCAN's step from its k-point to the true top, and the gap of 4.0 eV is HSE06's by our DFT code.", "The remaining notes are on the crystal's structure and ground state.", "A real form can lie above another if it is made at high pressure or temperature. DFT can also misrank two forms, as r²SCAN puts rutile above anatase, and hcp Co above bcc.", "The gap in r²SCAN is typically 20 to 30% too narrow, by our tests."], "caution": "Some of these results are doubtful; see the notes after them.", "structure": {"cell": {"a": 5.419, "c": 7.157}, "sites": [["Ca", "4a", 0, 0, 0], ["Ge", "4b", 0, 0, 0.5], ["N", "8d", 0.3295, 0.25, 0.125]], "relaxed_in": "r²SCAN", "starting_structure": "a calculated one from the Materials Project"}, "values": {"host_band_gap_eV": 4.03, "stable_charges": [3, 1, 0, -1], "further_charges_may_be_stable": true, "transition_levels": [{"charges": "+3/+1", "above_valence_band_eV": 0.49, "below_conduction_band_eV": 3.54}, {"charges": "+1/0", "above_valence_band_eV": 2.39, "below_conduction_band_eV": 1.64}, {"charges": "0/-1", "above_valence_band_eV": 2.44, "below_conduction_band_eV": 1.59}]}, "ground_state": {"method": "r²SCAN", "program": "our DFT code", "energy_above_hull_meV_per_atom": 7, "magnetic_order": "none"}, "notes_on_the_results": {"notes": ["The perfect crystal gains by a distortion that a defect or a carrier set off in another calculation, so it is probably unstable at 0 K, and these numbers are for the undistorted form.", "As the Fermi level rises through the gap, the defect's charge goes from +3 to +1, then 0, then −1. (+3/+1) lies 0.49 eV above the valence-band top and 3.54 eV below the conduction-band bottom. It takes more than one electron at once, but there the charge +2 lies 0.06 eV higher, so near that a negative U isn't shown. (+1/0) lies 2.39 eV above the valence-band top and 1.64 eV below the conduction-band bottom. (0/−1) lies 2.44 eV above the valence-band top and 1.59 eV below the conduction-band bottom.", "Counting from the valence-band top, the study from r²SCAN's energies, in the same gap, has (+3/+2) at 0.41 eV; (+2/+1) at 0.44 eV; (+1/0) at 2.32 eV; (0/−1) at 2.44 eV.", "At a charge of +3, its 2 nearest Ge (at first 1.87 Å away) move about 0.35 Å outwards. At a charge of +1, its 2 nearest Ge (at first 1.87 Å away) move about 0.1 Å inwards. At a charge of 0, with one unpaired electron and 70% of the atoms' spin on two Ge and two N, its 2 nearest Ge (at first 1.87 Å away) move about 0.1 Å inwards. At a charge of −1, its 2 nearest Ge (at first 1.87 Å away) move about 0.1 Å inwards.", "The charge 0 is stable by only 0.02 eV, which is within this method's error, so it may not be stable at all. HSE06 often makes so wide a gap too narrow, by a few tenths of an eV or, in the widest, by over 2 eV, so levels may lie further from one edge or both than is given, and one just inside the true gap may be missed.", "The remaining notes are on the crystal's structure and ground state.", "The crystal lies 7 meV per atom above another structure of this formula, one from our own calculations in space group Pca2_1."]}, "run_times": {"this_property": ["Our DFT code, r²SCAN single point (8 atoms, 5×5×5 k-mesh): 6 s on 4 vCPUs (AMD EPYC).", "Our DFT code, HSE06 single point with band energies (8 atoms, 75 k-points, bands at 1 k-point): 15 s on 16 vCPUs (AMD EPYC).", "Our DFT code, r²SCAN single point with band energies (8 atoms, 6×6×6 k-mesh, bands at 4 k-points): 7 s on 4 vCPUs (AMD EPYC).", "Our DFT code, r²SCAN DFPT Γ-point phonons, permittivity and Born charges with their ground state (8 atoms, 5×5×5 k-mesh, further k-points of its own for the field's response): 15 s on 16 vCPUs (AMD EPYC).", "pydefect, finite-size charge corrections, 27 runs: 2 to 3 s each on 4 vCPUs, summing to 58 s.", "Its runs, timed or not, include those on the perfect crystal, and the semilocal search for the defect's structures."]}}